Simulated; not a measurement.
{"formula": "Pd3Ag4Au", "space_group": "Immm", "property": "optical response and colour of a metal", "method": {"name": "r²SCAN", "program": "dft", "known_error": "In our tests on 21 metals, its reflectance near 633 nm missed the measured one by 4 percentage points in the median, but by 19 to 28 in copper, TiN and AuAl₂, and in an earlier test by 38 in VN."}, "notes": ["The spectrum is that of independent particles, without local fields or spin–orbit coupling. The free electrons' damping isn't calculated, but taken as 0.1 eV. The transitions between bands are smeared by 0.1 eV, and their lifetimes, which would smooth peaks and dips, are left out.", "A reflectance is a flat surface's at normal incidence, and the colour is that of its mirror reflection in daylight. They and ε are means over polarisations. The film is free-standing and has that mean ε, and the sunlight is AM1.5G. The sphere is far smaller than the wavelength, and a value for a range is a mean over photon energy.", "r²SCAN puts the filled d bands of Ag too high, so any transitions from them begin too low, in a true metal by some tenths of an eV.", "The lowest plasmon is taken as the first energy at which ε₁ rises through zero with an ε₂ under 2, or under 5 if that zero is sharp."], "structure": {"cell": {"a": 3.042, "b": 4.647, "c": 18.594}, "sites": [["Pd", "2a", 0, 0, 0], ["Pd", "4i", 0, 0, 0.2487], ["Ag", "4j", 0.5, 0, 0.1254], ["Ag", "4j", 0.5, 0, 0.372], ["Au", "2c", 0.5, 0.5, 0]], "relaxed_in": "r²SCAN", "starting_structure": "a calculated one from the Alexandria database"}, "values": {"unscreened_plasma_energy_of_free_electrons_eV": 6.3, "least_unscreened_plasma_energy_over_polarisations_eV": 6.02, "polarisation_of_plasmon_and_onset": "none, as they are those of the mean ε", "lowest_plasmon_eV": null, "interband_onset_eV": null, "reflectance_percent": {"450 nm": 55, "550 nm": 59, "633 nm": 64, "650 nm": 64}, "permittivity_at_633_nm": {"ε1": -9.0, "ε2": 14}, "interband_ε2": {"0.5 eV": 37, "0.75 eV": 34, "1 eV": 20, "1.25 eV": 18, "1.5 eV": 16, "2 eV": 13, "3 eV": 8.4, "5 eV": 4.2}, "plasmonic_quality_−ε1/ε2_at_633_nm": 0.63, "colour_CIELAB": {"L*": 82, "a*": 2, "b*": 5, "C*": 5}, "sunlight_absorbed_by_an_opaque_piece_percent": 32, "daylight_through_a_10_nm_film_percent": 33, "width_of_hyperbolic_range_eV": 0.0, "absorption_of_a_small_sphere_in_water_um2_per_um3": {"400 to 700 nm": 24, "700 to 1350 nm": 5.2}, "mean_interband_ε2_from_800_to_2500_nm": 24}, "ground_state": {"method": "r²SCAN", "program": "dft", "energy_above_hull_meV_per_atom": 46, "magnetic_order": "none"}, "notes_on_the_results": {"notes": ["The free electrons' plasma energy is 6.30 eV (6.4 along a, 6.5 along b and 6.0 along c). The mean ε₁ first rises through zero at 6.28 eV, but with an ε₂ of 2.9 that is too damped to count as a plasmon. With such a loss a zero counts only if its width is under a fifth of its energy, and this one's width is more than that energy. The mean ε has no plasmon up to 24 eV.", "The mean ε₂ of the transitions between bands is already over 1 at 0.3 eV, the lowest energy that is looked at, so no onset is given.", "At 633 nm, depending on the polarisation, it reflects 64% along a, 62% along b and 64% along c, a contrast of 2 points.", "The absorption of a small sphere of it in water has no strong, clear peak between 0.5 and 5 eV, but rises to 97 μm² per μm³ by 5 eV. The sphere's plasmon needs ε₁ near −3.5 and a small ε₂.", "From 6.14 eV to 6.42 eV, ε₁ is negative for one polarisation and positive for another. But to count as hyperbolic it has to be larger in size than ε₂ in both, and no such range is 0.05 eV wide. Within that stretch it comes nearest at 6.29 eV, where ε is −0.18 + 2.7i along a, 0.03 + 3.1i along b and 0.18 + 2.8i along c."]}, "run_times": {"this_property": ["r²SCAN single point with independent-particle optics (8 atoms, 512 k-points, 132 bands, k·p interpolation between the k-points): 3.8 min on 4 vCPUs (AMD EPYC)."]}}